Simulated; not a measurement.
{"formula": "InGa7N8", "space_group": "Cm", "property": "Seebeck coefficient against doping and temperature", "of": {"carriers": "electrons"}, "method": {"name": "Boltzmann equation at a constant relaxation time, on HSE06's bands with spin–orbit coupling, as our own script fitted them to its levels and r²SCAN's", "program": "The DFT code and BoltzTraP2 26.3.1"}, "notes": ["BoltzTraP2 interpolated the bands from 196 k-points that symmetry leaves distinct, and misses further points near the edges by about 1 meV.", "Each mass is that of one parabolic band with as many electrons and the same conductivity or Seebeck coefficient.", "The values without an axis are for grains of all orientations side by side. In so low a symmetry the axes are the conductivity's principal ones, which are found anew at each doping and temperature.", "While one sign of carrier conducts, the coefficient depends on how the relaxation time changes with energy, and not on its length. The second set of values has scattering in proportion to the density of states, which in doped crystals missed measurements by more, nearly always falling short, and sometimes had the wrong sign.", "The highest power factor is sought among the dopings of 10¹⁷ to 10²¹ per cm³ that give the coefficient the carriers' own sign, and leave the Fermi level within 0.5 eV of the gap.", "Doping only moves the Fermi level in the static crystal's bands, which is crude at 10²¹ per cm³. Phonon drag and polarons are left out, and whether the crystal can be so doped or so heated isn't calculated.", "The remaining notes are on the crystal's structure and ground state.", "The gap in r²SCAN is typically 20 to 30% too narrow, by our tests."], "caution": "Some of these results are doubtful; see the notes after them.", "values": {"net_doping_per_cm3": [1e+18, 1e+19, 1e+20, 1e+21], "seebeck_coefficient_microvolt_per_K": {"300 K": [-280, -111, -29, null], "600 K": [-370, -184, -57, null], "900 K": [-425, -233, -84, null]}, "seebeck_coefficient_with_scattering_by_density_of_states_microvolt_per_K": {"300 K": [-232, -76, -13, null], "600 K": [-318, -138, -27, null], "900 K": [-370, -181, -43, null]}, "seebeck_coefficient_by_axis_microvolt_per_K": {"best conducting": {"300 K": [-280, -111, -29, null], "600 K": [-370, -184, -57, null], "900 K": [-425, -234, -84, null]}, "second": {"300 K": [-280, -111, -29, null], "600 K": [-370, -184, -57, null], "900 K": [-425, -233, -84, null]}, "third": {"300 K": [-280, -111, -29, null], "600 K": [-370, -184, -57, null], "900 K": [-425, -233, -84, null]}}, "conductivity_over_relaxation_time_1e18_per_ohm_m_s": {"300 K": [0.15, 1.4, 12, null], "600 K": [0.14, 1.3, 11, null], "900 K": [0.13, 1.3, 11, null]}, "conductivity_over_relaxation_time_by_axis_1e18_per_ohm_m_s": {"best conducting": {"300 K": [0.15, 1.5, 12, null], "600 K": [0.15, 1.4, 12, null], "900 K": [0.14, 1.4, 12, null]}, "second": {"300 K": [0.14, 1.4, 11, null], "600 K": [0.13, 1.3, 11, null], "900 K": [0.13, 1.3, 11, null]}, "third": {"300 K": [0.14, 1.4, 11, null], "600 K": [0.13, 1.3, 11, null], "900 K": [0.13, 1.2, 11, null]}}, "fermi_level_above_the_conduction_band_bottom_eV": {"300 K": [-0.01, 0.08, 0.37, null], "600 K": [-0.09, 0.05, 0.36, null], "900 K": [-0.19, 0.01, 0.35, null]}, "conductivity_mass_in_electron_masses": {"300 K": [0.19, 0.2, 0.24, null], "600 K": [0.2, 0.21, 0.25, null], "900 K": [0.21, 0.22, 0.25, null]}, "seebeck_mass_in_electron_masses": {"300 K": [0.19, 0.19, 0.21, null], "600 K": [0.19, 0.19, 0.21, null], "900 K": [0.2, 0.2, 0.21, null]}, "highest_power_factor_over_relaxation_time_1e10_W_per_m_K2_s": {"300 K": 1.8, "600 K": 4.9, "900 K": 8.7}, "doping_at_that_power_factor_per_cm3": {"300 K": 7e+18, "600 K": 2e+19, "900 K": 4e+19}, "seebeck_coefficient_at_that_power_factor_microvolt_per_K": {"300 K": -130, "600 K": -136, "900 K": -134}, "gap_of_these_bands_eV": 2.69}, "structure": {"cell": {"a": 10.509, "b": 6.455, "c": 7.669, "beta": 133.15}, "sites": [["In", "2a", 0, 0, 0], ["Ga", "2a", 0.0865, 0, 0.6668], ["Ga", "2a", 0.501, 0, 0.0054], ["Ga", "2a", 0.578, 0, 0.6665], ["Ga", "4b", 0.2498, 0.2524, 0.5026], ["Ga", "4b", 0.3363, 0.2496, 0.1729], ["N", "2a", 0.2018, 0, 0.0009], ["N", "2a", 0.2747, 0, 0.6686], ["N", "2a", 0.69, 0, 0.0039], ["N", "2a", 0.7544, 0, 0.6489], ["N", "4b", 0.0246, 0.2636, 0.1807], ["N", "4b", 0.4376, 0.2522, 0.5038]], "relaxed_in": "r²SCAN", "starting_structure": "an ordered model of a disordered alloy, made by putting other elements into a structure from the Materials Project or the Crystallography Open Database and relaxing it with the learned potential PET-OMat"}, "ground_state": {"method": "r²SCAN", "program": "dft", "energy_above_hull_meV_per_atom": 30, "magnetic_order": "none"}, "notes_on_the_results": {"notes": ["The bands are r²SCAN's, corrected by a fit to HSE06's own levels at 40 k-points. Near the edges the fit misses a point that is left out of it by about 2 meV, on average.", "The bands have a gap of 2.69 eV, against a gap of 1.87 eV in r²SCAN with spin–orbit coupling.", "Within 0.3 eV of their bottom, the conduction bands have minima at Γ (one valley).", "A null Seebeck coefficient at one doping is where the Fermi level would lie over 0.5 eV beyond the gap, which wasn't calculated."], "on_the_method": {"known_error": "In our only tests with gaps over 1 eV in r²SCAN, on three oxides and TiCoSb, whose gaps reach 2.2 eV, it fell short of all 14 measured coefficients, typically by a third."}}, "run_times": {"this_property": ["r²SCAN+SOC single point with band energies, 6 runs (16 atoms, 45 k-points): from 14 s (bands at 10 k-points) to 50 s (bands at 97 k-points) on 16 vCPUs (AMD EPYC), summing to 2.7 min.", "Gaussian-process model of a hybrid's correction to the bands, 3 runs: 1 to 2 s each on 4 vCPUs (AMD EPYC), summing to 5 s.", "HSE06+SOC single point with band energies, 3 runs (16 atoms, 3×3×3 k-mesh, light settings): from 2.3 min (bands at 9 k-points) to 3.7 min (bands at 12 k-points) on 16 vCPUs (AMD EPYC), summing to 8.6 min.", "BoltzTraP2, band interpolation and Boltzmann transport (16 atoms, 14 bands, 196 irreducible k-points): 23 s on 4 vCPUs (AMD EPYC).", "BoltzTraP2, band interpolation and search for valleys (16 atoms, 14 bands, 196 irreducible k-points): 16 s on 4 vCPUs (AMD EPYC).", "Together these used 3.1 vCPU-hours."]}}